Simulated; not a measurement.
{"what": "Modifying a surface, as before an etch: added HF, on hydroxylated bixbyite In₂O₃(111), with 3.4 bridging OH per nm²", "coverage": "1 HF molecule in the cell, which is 0.6 per nm², or 1 for each (1×1) cell of the unreconstructed face", "series": "The coverage changes, through 1, 2, 4, 6 and 8 in the cell.", "method": "Plane-wave PAW DFT in our DFT code, with a smooth cutoff centred on 570 eV, a Γ-centred 2×2 mesh, a dipole correction, and Gaussian smearing of 0.02 eV, extrapolated to zero. Slabs and gases were relaxed in r²SCAN+rVV10. RPBE, rev-vdW-DF2 and HSE06 are single points on the r²SCAN+rVV10 structures and lattice, and of those only rev-vdW-DF2 has dispersion. The cell keeps the untreated lattice, so a modified layer can be strained. Energies have no zero-point, thermal or spin–orbit terms, and none is a barrier. Each slab's energy had a search for lower electronic states, spin-polarised ones included (a lighter one in HSE06). Each gas is the lowest of a few shapes, in each functional's own lowest spin, which needn't be the measured ground state.", "starting_surface": "In₄₈H₁₂O₇₈, over 177.7 Å². The slab was cut from the bulk crystal, with 3 trilayers, of which the lowest is held. Water was split on it, at places that were sought with the learned potential PET-MAD and ranked in r²SCAN+rVV10. Its back has the same ending, which is held too.", "search": "Basin hopping with short anneals, on the learned potentials PET-MAD-XS and PET-MAD-S (1.6), which have no spin, tried 4,680 structures, with the added atoms on the surface, in its bonds and beneath it. The lowest structures with other added elements were also tried here, first on a learned potential. The surface's own atoms could move, but none was added or lost. A structure didn't count if a molecule had come off (but for a hydride that hydrogen bonds hold), if two like added atoms had bonded, if one lay among the held atoms, or if it stood over 6 Å above the starting top. DFT calculated 16 of them and relaxed 15, with PET-MAD-S choosing the optimiser's steps. The lowest in this cell needn't be the real surface's form, nor one that it can reach.", "known_errors": "This surface's values haven't been checked against measurements. On elemental metals, r²SCAN+rVV10 overbound 14 measured adatoms by a mean 12% of their bonds (0.41 eV), and RPBE erred by 5%. Against nine measured enthalpies of reactions among main-group gases, the bare electronic energies were off by a mean 2% (0.16 eV) in r²SCAN+rVV10, 8% in RPBE, 5% in rev-vdW-DF2 and 2% in HSE06. Against four of tungsten's fluorides, which also lack spin–orbit coupling, r²SCAN+rVV10 overbound by a mean 7% (0.9 eV). Removal energies haven't been checked against measurements, and aren't etch rates. They can jump by several eV between coverages, with how well the hole heals. Of about 1,600 whose remaining atoms another calculation also reached, a fifth were over 10% lower with the rest in its lowest known form. RPBE's removal energies can be far below the others'. In one test each on Si, TiN and HfO₂, relaxing the slabs in RPBE at its own volume raised them by 1, 5 and 19% (up to 0.65 eV), which closed under a fifth of that difference. A second search, twice as hard and from another seed, ended over 0.05 eV a cell above or below the first in 3 of 78 plain overlayers, and in 33 of 76 rebuilt layers. Those 33 differed by a median 3% of the mean reaction energy (0.04 eV), and four by over 10%. On the same structures and one k-point, VASP differed from our DFT code by a mean 0.7% in both 173 reaction energies (0.01 eV) and 100 removal energies (0.03 eV).", "lowest_structure_in_r²SCAN+rVV10": "The added atoms lie on the surface, and break none of its back bonds. Still whole: 0 of the 1 HF.", "reaction_energies_eV (negative is downhill)": [{"reaction": "HF(g) → HF(surface, split or whole)", "mean_from_the_starting_surface": {"r²SCAN+rVV10": -1.62, "RPBE": -0.96, "rev-vdW-DF2": -1.35, "HSE06": -1.38}, "methods_on_its_sign": "they agree"}], "taking_off_an_atom": {"about": "The energy to take one atom of the surface into the gas, alone or with ligands from within 5 Å. PET-MAD-S ranked up to 12 unlike atoms that have enough within that reach, mostly with only their own and the nearest others, and DFT relaxed what the easiest of those left behind. That had no further search, so each value is an upper bound on its reaction's energy in this cell. A lone atom was taken from a modified site. Bonds and moves are net changes, since a like atom can drop into the hole. Only these products were tried.", "from_this_surface": [{"leaves_as": "H₂O(g)", "its_unpaired_electrons_in_r²SCAN+rVV10": 0, "energy_eV": {"r²SCAN+rVV10": 1.54, "RPBE": 0.86, "rev-vdW-DF2": 1.29, "HSE06": 1.21}, "methods_on_the_sign": "they agree", "bonds_cut": {"In–O": 2, "O–H": 1}, "its_ligands": "It had 1 of its 2 ligands, and took 1 from other atoms.", "atoms_tried": 12, "largest_move_of_the_rest_Å": 0.44, "with_the_rest_in_its_lowest_known_form": {"about": "Another calculation reached a lower structure of the remaining atoms, as the surface with OH replaced by F (1 in the cell). Getting there from this one may take several hops, which weren't calculated.", "energy_eV": {"r²SCAN+rVV10": 1.21, "RPBE": 0.47, "rev-vdW-DF2": 0.96, "HSE06": 0.94}}}]}, "the_modified_layer": {"about": "All in r²SCAN+rVV10, as means over each group. For the surface's own atoms, two numbers are the values before and after the modification. Bonds are judged by distance. A back bond joins two of the starting surface's atoms, other than H and terminal groups, and counts as broken once it's 25% longer or another atom has gone into it. ICOHP (more negative for a stronger covalent bond, and not a bond energy) and the bond order ICOBI come from our DFT code's own, still provisional projection, and compare only between bonds of the same elements. Bader's charges are left out where their basins are in doubt. Löwdin's depend on the projection, and show only trends.", "added_atoms": [{"atoms": "1 F, bonded to 1 In", "height_over_those_Å": 2.05, "Bader_charge_e": -0.79, "Löwdin_charge_e": -0.58, "F–In": {"length_Å": 2.065, "ICOHP_eV": -4.39, "ICOBI": 0.43}}, {"atoms": "1 H, bonded to 1 O", "height_over_those_Å": 0.91, "Bader_charge_e": 0.6, "Löwdin_charge_e": 0.41, "H–O": {"length_Å": 0.973, "ICOHP_eV": -9.21, "ICOBI": 0.78}}], "lowest_and_highest_added_atom_over_the_starting_top_Å": [-0.92, -0.57], "mean_distance_to_the_nearest_like_added_atom_Å": {"F": 14.32, "H": 14.32}, "the_surface's_atoms": [{"atoms": "1 In, bonded to 1 F of the added atoms", "rise_Å": 0.07, "Bader_charge_e": [1.9, 1.99], "change_of_Löwdin_charge_e": 0.04, "back_bonds_an_atom": {"before": 5.0, "kept": 5.0}, "kept_back_bonds": {"to": "O", "length_Å": [2.157, 2.207], "ICOHP_eV": [-3.73, -3.29], "ICOBI": [0.472, 0.393]}}, {"atoms": "1 O, bonded to 1 H of the added atoms", "rise_Å": 0.03, "Bader_charge_e": [-1.24, -1.26], "change_of_Löwdin_charge_e": 0.08, "back_bonds_an_atom": {"before": 3.0, "kept": 3.0}, "kept_back_bonds": {"to": "In", "length_Å": [2.126, 2.263], "ICOHP_eV": [-4.27, -2.8], "ICOBI": [0.542, 0.324]}}], "broken_back_bonds_in_the_cell": 0}, "levels_eV": {"about": "The edges are the highest filled and lowest empty levels on the mesh, from the vacuum over the top face. The whole slab's are often states of its untreated back, so the upper half's take only levels with a third or more of their weight above about the starting slab's middle, and can jump by 1 eV or more as a level crosses that share. They are a thin slab's, which may be surface states, and aren't the bulk's ionisation energy or electron affinity.", "edges": {"r²SCAN+rVV10": {"before": {"whole_slab": [-5.77, -4.0], "upper_half": [-5.77, -4.0]}, "after": {"whole_slab": [-6.1, -4.35], "upper_half": [-6.1, -4.35]}}, "HSE06": {"before": {"whole_slab": [-6.43, -3.7], "upper_half": [-6.43, -3.7]}, "after": {"whole_slab": [-6.78, -4.06], "upper_half": [-6.78, -4.06]}}}, "rise_of_the_vacuum_level_over_the_held_atoms'_potential": {"r²SCAN+rVV10": 0.38, "RPBE": 0.37, "rev-vdW-DF2": 0.36, "HSE06": 0.4}}, "other_structures": {"others_that_r²SCAN+rVV10_relaxed_to_within_0.01_to_0.2_eV_a_cell": 7, "some_with_other_sites_or_bonds (which needn't be the next lowest)": [{"r²SCAN+rVV10_energy_above_this_one_eV_a_cell": 0.06, "added_atoms": "1 F bonded to 1 In; 1 H bonded to 1 O. Broken bonds of the surface's own: 1."}]}, "structure": {"about": "Relaxed in r²SCAN+rVV10, in Cartesian Å, and without its 89 deepest atoms.", "cell": [[14.324, 0.0, 0.0], [-7.162, 12.405, 0.0], [0.0, 0.0, 30.0]], "added": ["F 2.06 9.35 12.08", "H 3.69 8.22 11.72"], "others": ["H 2.32 4.75 12.65", "H -4.15 8.01 12.64", "H 5.46 11.32 12.37", "H -5.41 11.52 12.36", "H 10.95 2.64 12.10", "H 1.90 11.14 12.10", "O 1.89 12.04 11.72", "O 2.19 4.74 11.70", "O -4.11 8.10 11.69", "O 5.40 11.42 11.42", "O -5.51 11.39 11.41", "O -0.02 1.96 11.26", "O 10.84 2.36 11.19", "O 3.64 1.80 11.07", "O 6.91 8.31 11.02", "O 8.93 5.04 10.91", "O 7.00 2.10 10.88", "O 5.45 5.19 10.86", "O 3.94 8.00 10.81", "O -1.81 11.61 10.77", "O -2.01 5.01 10.76", "In 1.81 2.85 10.52", "In 8.76 9.31 10.47", "In 10.78 0.06 10.47", "In 7.25 6.29 10.44", "In 5.17 3.11 10.44", "In 8.83 2.99 10.40", "In 7.32 0.01 10.35", "In 10.66 6.34 10.32", "In 3.45 5.90 10.30", "In -0.03 0.09 10.27", "In -1.51 3.03 10.13", "In -3.70 12.32 10.10", "In 5.43 9.48 10.07", "In 2.01 9.08 10.03", "In -1.78 9.69 9.95", "In -0.34 6.05 9.95", "O 1.53 6.98 9.84", "O -1.85 7.62 9.82", "O 0.32 10.26 9.73", "O 3.57 10.54 9.52", "O 9.18 0.97 9.50", "O 9.01 7.47 9.48", "O -3.89 10.18 9.48", "O 3.27 3.95 9.45", "O 0.34 4.05 9.43", "O 12.47 0.91 9.35", "O 7.17 10.56 9.31", "O 1.67 0.91 9.26"]}, "run_times": ["r²SCAN+rVV10 relaxation of the starting surface in our DFT code, with other functionals' single points (138 atoms): 1,488 s on 16 vCPUs (Intel Xeon).", "r²SCAN+rVV10 relaxations of a gas in our DFT code, with other functionals' single points, 2 runs (2 to 3 atoms): 800 to 1,851 s each on 8 vCPUs (AMD EPYC).", "relaxations with the treatment undone, on the learned potential PET-MAD-S (1.6): 81 s on 16 vCPUs (AMD EPYC).", "HSE06 single points in our DFT code, from r²SCAN+rVV10's states, 2 runs (138 to 140 atoms): 56 to 86 s each on one H200.", "basin hopping on the learned potentials PET-MAD-XS and PET-MAD-S (1.6), 2 runs (140 atoms): 1,555 to 2,163 s each on 16 vCPUs (AMD EPYC, Intel Xeon).", "r²SCAN+rVV10 relaxations of a coverage's candidates in our DFT code, with other functionals' single points (140 atoms): 6,578 s on 16 vCPUs (Intel Xeon).", "relaxations with a learned potential, and not DFT (140 atoms): 2 s on one shared H100.", "r²SCAN+rVV10 relaxations of the surfaces that products leave behind, in our DFT code, with other functionals' single points (137 atoms): 972 s on 16 vCPUs (AMD EPYC)."]}